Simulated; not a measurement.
{"fragment": "CH3C(CH3)NH", "formula": "C3H7N", "face": "Mo(111)", "about": "Part of a network of reactions for the thermal atomic layer deposition of Mo on itself. The slab was cut from the crystal at rev-vdW-DF2's lattice (a = 3.149 Å), and is 9.7 Å thick, with its lowest 50% of atoms held. In rev-vdW-DF2 its surface energy is 8% above that of the lowest face that was tried, (110). In rev-vdW-DF2's tests of this slab with Cl, CO and an adatom, a finer k-mesh than the energies' moved an energy of adsorption by up to 0.03 eV (1.5%), a wider cell (where the site was the same) by 0.010 eV (0.6%), and more held layers by 0.06 eV (3.7%), where the percentages are of those energies' mean size.", "method": "Plane-wave PAW DFT. rev-vdW-DF2 made the structures and vibrations, from starts that learned potentials proposed, and r²SCAN+rVV10, optB88-vdW and RPBE are single points on those structures. optB88-vdW is close kin to rev-vdW-DF2, so their agreement shows little, and RPBE has no dispersion, so it binds large fragments too weakly. A star marks what is adsorbed. Each fragment is alone in its cell on a clean face, where a film that grows is crowded and rough. Energies are electronic, with no zero-point energy unless they say so. The slab is Mo84, with its lowest 42 atoms held, in a cell of 1.20 nm² by 27.5 Å, with a dipole correction. Its k-mesh is 2×2 shifted for structures and 3×3 shifted for energies, which are extrapolated from a Gaussian smearing of 0.2 eV. Each energy had a search for lower electronic states. rev-vdW-DF2's also tested for a magnet, and the other methods have spin only where it found one. Free molecules and solids were relaxed in rev-vdW-DF2 too, in cells and meshes of their own, and each method has one cutoff for them and the slab. Atoms count as bonded within 1.22 times the sum of their covalent radii plus 0.1 Å, and hollows of different stacking aren't told apart. Wavenumbers are with the slab held still, so by the reduced mass the stretch of a bond to one of its atoms is too low, by up to about half where that atom is much the lighter.", "search": "The learned potential PET-MAD relaxed 112 starts, which were made by docking it at random sites. It then tried 64 changes to the lowest. Another learned potential relaxed 144 more starts. DFT relaxed 3 of the proposed structures.", "known_errors": ["Against 9 binding energies of H, O and small molecules on Ru, Rh and Ir, derived from measurements, the mean absolute error was 0.33 eV (29% of the mean size) in rev-vdW-DF2, 0.49 (43%) in r²SCAN+rVV10, 0.33 (29%) in optB88-vdW and 0.29 (25%) in RPBE. In rev-vdW-DF2, all of them were too strong. RPBE's error is mostly that of NH₃ and two alkanes, which it binds too weakly or not at all. In rev-vdW-DF2, 7 differences between them of over 0.2 eV (0.61 on average) were 25% off, and 100% had the right sign. So rev-vdW-DF2 missed our pass mark (0.2 eV and 25%, with differences under 50% off and 85% right in sign). Trends between faces are barely tested. No measured case had a halogen, a precursor or a large ligand, or was on Mo or a compound.", "A random 75 early fragments were searched again, about three times as hard and from another seed. In rev-vdW-DF2 that found a state over 0.1 eV lower (3% of a mean formation energy) in 6 of them, by at most 0.8 eV. The larger ones among them had had about 50 to 65 starts on PET-MAD, where later ones have 112."], "adsorption_energy_eV": {"reaction": "CH3C(CH3)NH(g) → CH3C(CH3)NH*", "rev-vdW-DF2": -2.09, "r²SCAN+rVV10": -2.34, "optB88-vdW": -2.06, "RPBE": -0.84, "range": "1.50 eV, 82% of their mean size (0.28 eV without RPBE)", "signs": "agree"}, "formation_energy_eV": {"reaction": "3 CH4(g) + NH3(g) → CH3C(CH3)NH* + 4 H2(g)", "rev-vdW-DF2": 1.04, "r²SCAN+rVV10": 1.19, "optB88-vdW": 1.03, "RPBE": 2.64, "range": "1.61 eV, 109% of their mean size (0.16 eV without RPBE)", "signs": "agree"}, "desorption": {"about": "Whole, by detailed balance with an ideal gas, assuming that every collision sticks with no barrier, on 15 sites a nm². It may react sooner. The adsorbate's atoms vibrate harmonically on a rigid slab, with imaginary modes and those under 50 cm⁻¹ raised to that, which understates the entropy of what is loosely bound.", "°C": [200, 300, 400], "rev-vdW-DF2_zero_point_change_on_adsorbing_eV": -0.03, "free_energy_of_adsorption_at_10_Pa_eV": {"rev-vdW-DF2": [-0.76, -0.48, -0.2], "r²SCAN+rVV10": [-1.0, -0.72, -0.44], "optB88-vdW": [-0.72, -0.44, -0.16], "RPBE": [0.49, 0.77, 1.05]}, "log10_rate_constant_per_s": {"rev-vdW-DF2": [-4.1, -0.2, 2.5], "r²SCAN+rVV10": [-6.7, -2.4, 0.6], "optB88-vdW": [-3.7, 0.1, 2.7], "RPBE": [9.3, 10.8, 11.8], "range": [16.0, 13.2, 11.2], "range_without_RPBE": [3.0, 2.5, 2.1]}}, "in_rev-vdW-DF2": {"bonded": "C to 2 Mo; C to 1 Mo; N to 2 Mo", "bonds_to_the_slab_Å": {"C5–Mo(s)": [2.38, 2.43], "C6–Mo(s)": [2.65], "N10–Mo(s)": [2.15, 2.17]}, "own_bonds_Å": {"C1–C5": 1.52, "C5–C6": 1.52, "C5–N10": 1.45}, "bader_charge_e": -0.83, "bader_charges_e": {"C1": 0.01, "C5": 0.06, "C6": -0.04, "N10": -1.16}, "work_function_eV": {"clean": 4.27, "with_it": 3.81}, "d_band_centre_of_the_bonded_atoms_when_clean_eV": -0.13, "largest_move_of_a_slab_atom_Å": 0.12, "wavenumbers_cm-1": "94 107 143 170 208 239 249 368 412 478 546 636 769 906 928 971 1033 1078 1144 1244 1346 1346 1362 1384 1413 1449 2572 2835 2899 2907 2967 2992 3304", "poses_and_their_eV_above_it_on_the_structures_mesh": [["C to 2 Mo; C to 1 Mo; N to 2 Mo", 0.0], ["C to 1 Mo; C to 2 Mo; N to 2 Mo", 0.02]], "structure_Å": "C1 0.00 0.00 2.54; H2 -0.91 0.61 2.66; H3 0.35 -0.28 3.55; H4 0.75 0.68 2.08; C5 -0.24 -1.24 1.69; C6 -1.34 -2.12 2.27; H7 -1.17 -3.18 2.03; H8 -1.42 -1.98 3.37; H9 -2.39 -1.91 1.90; N10 0.99 -1.94 1.36; H11 1.80 -1.56 1.87; Mo(s) 0.54 -1.20 -0.61; Mo(s) -1.93 -0.71 0.10; Mo(s) 1.40 -3.65 0.09"}, "run_times": ["a search for a fragment's poses with the learned potential PET-MAD (95 atoms): 912 s on 16 vCPUs (Intel Xeon).", "relaxations with a learned potential, and not DFT (95 atoms): 29 s on one shared H100.", "rev-vdW-DF2 relaxation of a slab, 4 runs (84 to 95 atoms): 71 to 676 s each on 16 vCPUs (AMD EPYC, Intel Xeon).", "rev-vdW-DF2 single point on a slab, with a search for lower electronic states, 3 runs (84 to 95 atoms): 73 to 1,420 s each on 16 vCPUs (AMD EPYC, Intel Xeon).", "r²SCAN+rVV10 single point on a slab, with a search for lower electronic states, 2 runs (84 to 95 atoms): 220 to 274 s each on 16 vCPUs (AMD EPYC).", "optB88-vdW single point on a slab, with a search for lower electronic states, 2 runs (84 to 95 atoms): 70 to 157 s each on 16 vCPUs (AMD EPYC).", "RPBE single point on a slab, with a search for lower electronic states, 2 runs (84 to 95 atoms): 80 to 192 s each on 16 vCPUs (AMD EPYC, Intel Xeon).", "rev-vdW-DF2 force constants of an adsorbate by finite differences in the DFT code, 2 runs (95 atoms): 638 to 1,226 s each on 16 vCPUs (AMD EPYC)."]}